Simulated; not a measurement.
{"formula": "MgCrSiO5", "space_group": "C2/c", "property": "relaxed structure and formation energy", "method": {"name": "r²SCAN+U (U = 1 eV on Cr)", "program": "dft", "known_error": "On oxides and halides with a U in our tests, it missed measured formation enthalpies by 0.03 eV per atom and volumes by 1% on average. Its competing phases and elements may have used any of our builds. Put on one zero, their energies agreed within 0.13 meV per atom in nine of ten, but about one magnetic run in fifty ended in another state."}, "notes": ["A learned potential took the relaxation's first steps, and DFT finished it. No distortion of lower symmetry was looked for, except any that an order of spins or orbitals brings, so the crystal may be unstable against one.", "The hull is built from a list of measured and predicted phases of these elements, in the same method. Most of those were relaxed by a learned potential and then loosely by DFT, which in a few left the potential's cell as it was.", "The energies of the metals with a U, and of O₂, F₂ and Cl₂, each have a shift that is fitted to measured formation enthalpies.", "A label such as O1 counts that element's sites, in the structure's order.", "The formation energy is relative to hcp Mg, Cr's fitted energy, diamond Si and O₂'s fitted energy.", "Our list of phases has no other structure of this formula, so none was compared.", "The relaxed crystal is itself among the listed phases, one from the Materials Project.", "Its gap is called direct or indirect in the zone of the magnetic cell, which is twice as large as the crystal's primitive cell and folds its bands.", "r²SCAN+U can choose the wrong magnetic order, or give one to a crystal that really has none."], "caution": "Some of these results are doubtful; see the notes after them.", "structure": {"cell": {"a": 6.296, "b": 8.314, "c": 6.816, "beta": 114.25}, "sites": [["Mg", "4e", 0, 0.3288, 0.25], ["Cr", "4a", 0, 0, 0], ["Si", "4e", 0, 0.6787, 0.25], ["O", "4e", 0, 0.0837, 0.25], ["O", "8f", 0.1219, 0.2124, 0.6275], ["O", "8f", 0.181, 0.4484, 0.9172]], "relaxed_in": "r²SCAN+U (U = 1 eV on Cr)", "before_relaxation": {"source": "a calculated one from the Alexandria database", "space_group": "C2/c", "cell": {"a": 6.499, "b": 8.38, "c": 6.931, "beta": 114.79}, "sites": [["Mg", "4e", 0, 0.3265, 0.25], ["Cr", "4a", 0, 0, 0], ["Si", "4e", 0, 0.6739, 0.25], ["O", "4e", 0, 0.0839, 0.25], ["O", "8f", 0.1096, 0.2182, 0.6192], ["O", "8f", 0.1823, 0.4561, 0.9088]]}}, "values": {"formation_energy_eV_per_atom": -2.656, "energy_above_hull_meV_per_atom": 97, "band_gap_eV": 0.24, "gap_is_direct": false, "least_direct_gap_eV": 0.53, "density_g_per_cm3": 3.77, "volume_Å3_per_atom": 10.16, "magnetic_order": "antiferromagnetic", "kind_of_order_is_decided_in_this_method": false, "net_moment_μB_per_formula_unit": 0.0, "dimensions_of_bonding": 3, "is_polar": false, "nearest_neighbours_Å": {"Si–O": 1.62, "Cr–O": 1.84, "Mg–O": 2.04}, "neighbours": {"Mg": "7 O (5 at 2.04 to 2.23 and 2 at 2.55 Å)", "Cr": "6 O (2 at 1.84, 2 at 1.90 and 2 at 1.98 Å) [CrO₆ octahedron, angles 84 to 96°]", "Si": "4 O (2 at 1.62 and 2 at 1.63 Å) [SiO₄ tetrahedron, angles 99 to 112°]", "O1": "2 Cr at 1.84 Å (136° apart) and 1 Mg at 2.04 Å", "O2": "1 Si at 1.62 Å, 1 Cr at 1.98 Å and 2 Mg at 2.20 and 2.55 Å", "O3": "1 Si at 1.63 Å, 1 Cr at 1.90 Å (Si–O–Cr 135°) and 1 Mg at 2.23 Å"}, "shortest_distances_of_other_pairs_Å": {"Mg–Si": 2.91, "Cr–Si": 3.17, "Mg–Cr": 3.22, "Cr–Cr": 3.41, "Si–Si": 3.76, "Mg–Mg": 3.8}, "lowest_mixture_of_other_formulas": [{"formula": "MgCr2O4", "space_group": "Fd-3m", "share_of_atoms": 0.292, "formation_energy_eV_per_atom": -2.621, "structure_is_from": "the Materials Project"}, {"formula": "SiO2", "space_group": "P3_221", "share_of_atoms": 0.25, "formation_energy_eV_per_atom": -3.12, "structure_is_from": "the Materials Project"}, {"formula": "MgCrO4", "space_group": "Cmcm", "share_of_atoms": 0.25, "formation_energy_eV_per_atom": -2.205, "structure_is_from": "the Materials Project"}, {"formula": "MgSiO3", "space_group": "P2_1/c", "share_of_atoms": 0.208, "formation_energy_eV_per_atom": -3.158, "structure_is_from": "the Materials Project"}], "energy_above_that_mixture_meV_per_atom": 97}, "notes_on_the_results": {"notes": ["Through its 7 O, Mg shares edges with 2 Mg, 4 Cr and 1 Si, and corners with 4 Si. Through its 6 O, Cr shares edges with 4 Mg, and corners with 2 Cr (Cr–O–Cr 136°) and 4 Si. Through its 4 O, Si shares an edge with 1 Mg, and corners with 4 Mg and 4 Cr.", "The magnetic order is undecided, since the lowest states are too close to rank with confidence.", "The gap depends on the order: in r²SCAN+U and on the same k-points, another state, with a net moment of 2.0 μB per formula unit, has a gap that is 0.13 eV narrower.", "Occupations of the d shells' natural orbitals, out of 1 for each spin, with U = 1 eV on Cr: Cr, majority 0.98, 0.97, 0.45, 0.39, 0.34 and minority 0.33, 0.29, 0.19, 0.13, 0.11.", "The electrons with a U may settle in several states, and this is the lowest that a search found in this cell.", "In our tests on oxides of tetravalent or pentavalent Cr, so narrow a gap in r²SCAN with a U was typically a quarter of HSE06's. So it may be several times too narrow, though the only one that we could set against measurement was too wide."]}, "run_times": {"relaxation_and_ground_state": ["The learned potential PET-OMat, first guess at the structure, which DFT may not use (16 atoms): 11 s on 4 vCPUs (AMD EPYC).", "r²SCAN+U single point, 11 runs: from 10 s (16 atoms, 120 k-points, light settings) to 21 s (16 atoms, 63 k-points, spin-polarised) on 4 vCPUs (AMD EPYC), summing to 3.0 min.", "r²SCAN+U single point, 22 runs (spin-polarised): from 8 s (16 atoms, 180 k-points, light settings) to 40 s (64 atoms, 48 k-points, light settings) on 16 vCPUs (AMD EPYC), summing to 6.1 min.", "r²SCAN+U search for the lowest filling of the orbitals, 2 runs (spin-polarised, light settings): 21 s (32 atoms, 8 k-points) and 22 s (16 atoms, 18 k-points) on 4 vCPUs (AMD EPYC).", "r²SCAN+U relaxation (16 atoms, 120 k-points, spin-polarised, 8 steps): 20 s on 16 vCPUs (AMD EPYC).", "r²SCAN+U single point with band energies, 2 runs (32 atoms, 144 k-points, spin-polarised): 31 s (bands at 24 k-points) and 62 s (bands at 148 k-points) on 16 vCPUs (AMD EPYC).", "Together these used 2.4 vCPU-hours."]}}